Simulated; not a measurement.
{"formula": "RbLiCuF6", "space_group": "Imma", "property": "refractive index and optical absorption", "method": {"name": "r²SCAN by independent particles, moved to HSE06's gap, without excitons, local fields, phonons or spin–orbit coupling", "program": "dft", "known_error": "We have no test on magnets, and in our tests on 54 other crystals with direct gaps over 1.2 eV, it missed the refractive index measured below the gap by 3% on average."}, "notes": ["In a magnet one shift for all transitions is crude, and those within an ion's own shell, which colour many such crystals, are missing.", "HSE06 can hold up moments and open a false gap in a compound of more than divalent copper that is really a metal.", "The onsets share the error of HSE06's gap. In our tests on 44 magnetic insulators of 3d metals, HSE06 missed the measured gap, mostly an edge of absorption, by 0.7 eV on average, and was usually too wide.", "The remaining notes are on the crystal's structure and ground state.", "r²SCAN can choose the wrong magnetic order, or give one to a crystal that really has none."], "caution": "Some of these results are doubtful; see the notes after them.", "values": {"refractive_index_at_long_wavelengths": 3.09, "electronic_permittivity": 9.81, "refractive_index_at_589_nm": 0.84, "refractive_index_at_589_nm_by_polarisation": {"along a": 0.59, "along b": 0.69, "along c": 1.25}, "birefringence_at_long_wavelengths": 1.291, "birefringence_at_589_nm": 0.663, "abbe_number": null, "onset_of_direct_absorption_at_1_per_μm_eV": 0.54, "onset_above_band_gap_eV": 0.03, "onset_of_direct_absorption_at_10_per_μm_eV": 0.74, "direct_absorption_at_589_nm_per_μm": 30, "efficiency_of_an_ideal_solar_cell_0.5_μm_thick_by_direct_absorption_percent": 15.3}, "structure": {"cell": {"a": 6.676, "b": 7.315, "c": 10.128}, "sites": [["Rb", "4e", 0, 0.25, 0.5999], ["Li", "4c", 0.25, 0.25, 0.25], ["Cu", "4a", 0, 0, 0], ["F", "4e", 0, 0.25, 0.3293], ["F", "4e", 0, 0.25, 0.9416], ["F", "16j", 0.193, 0.0437, 0.1179]], "relaxed_in": "r²SCAN", "starting_structure": "a calculated one from the Alexandria database"}, "ground_state": {"method": "r²SCAN", "program": "dft", "energy_above_hull_meV_per_atom": 58, "magnetic_order": "antiferromagnetic"}, "notes_on_the_results": {"notes": ["Every transition is moved up by 0.24 eV, which makes the least direct gap 0.51 eV, as in HSE06. That is also its band gap.", "The transition across r²SCAN's least direct gap is weak: its Kane energy 2|p|²/m is 0.06 eV, as a mean over polarisations (0.00 along a, 0.18 along b and 0.00 along c). No transition at that point up to 3.0 eV higher has a mean Kane energy of 1 eV.", "Some polarisation reaches 1 per μm at 0.51 eV, and at 0.71 eV all of them do, a spread of 0.20 eV. By axis, it is first reached at 0.55 eV along a, 0.51 eV along b and 0.71 eV along c.", "Up to 8 eV, the mean ε₂, smoothed by 0.1 eV, has 5 peaks, of which the lowest in energy and the most prominent are 15 at 0.8 eV, 6.6 at 1.8 eV, 2.0 at 2.9 eV and 2.5 at 4.7 eV.", "Light of 589 nm lies above the direct gap, so the index there is the real part of a complex one, which we haven't tested and which can change fast with the wavelength. The mean index doesn't rise from 656 nm to 486, where it is 1.85 and 1.10, so it has no Abbe number.", "The mean indices, the absorption, its onsets and the efficiency are from n and k averaged over the three principal polarisations, whose permittivities are the eigenvalues of the complex tensor. The electronic permittivity is the mean of those eigenvalues in the static limit, and so needn't be the mean index squared. At 589 nm the three polarisations have indices of 0.59, 0.69 and 1.25, and coefficients 4πk/λ of 42, 42 and 7.1 per μm. Where the polarisations differ much, a real film or powder can be far from their mean, depending on its grains' size and orientation. For the first polarisation, ε₁ is negative, and a flat face would reflect 64% of the light, so the coefficient says how fast light dies away inside the crystal, and not how much of a beam is absorbed. Strong transitions at lower photon energies push at least one polarisation's ε₁ near or below zero there. Local fields and those transitions' lifetimes would move and weaken that resonance, so the values at this wavelength are only rough.", "Sunlight (AM1.5G) offers 66.4 mA/cm² above the band gap of 0.51 eV, of which a film 500 nm thick on a mirror, with no reflection at its front, absorbs 65.2. With only the radiative loss of a perfect absorber with that gap, a film's efficiency would be 15.3%.", "At photon energies where a polarisation has a negative ε₁ and an ε₂ under 0.05, it reflects light and hardly absorbs it, so its k counts as zero in the absorption, the onsets and the efficiency.", "The order of its spins splits polarisations that the given structure makes alike, so the spread of the onsets is unsure, and the birefringence may owe something to that order.", "Where absorption is strong near so narrow a direct gap, a small error in that gap changes the index greatly, even at long wavelengths. So the index, the permittivity and any birefringence may be far off.", "The remaining notes are on the crystal's structure and ground state.", "Started from a learned potential's guess instead, DFT relaxes the crystal into another form, with space group C2/m and 13.54 Å³ per atom, which is 4 meV per atom lower.", "Without a U, the gap in r²SCAN of a compound with moments on an open d shell can be several times too narrow."]}, "run_times": {"this_property": ["HSE06 single point with band energies, 3 runs (36 atoms, 15 k-points, spin-polarised): from 60 s (bands at 5 k-points) to 96 s (bands at 7 k-points) on 16 vCPUs (Intel Xeon), summing to 3.7 min.", "PBEsol+U single point, 6 runs (36 atoms, 9 k-points, spin-polarised): 15 to 25 s each on 4 vCPUs (Intel Xeon), summing to 2.1 min.", "PBEsol+U search for the lowest filling of the orbitals (36 atoms, 9 k-points, spin-polarised, light settings): 28 s on 4 vCPUs (Intel Xeon).", "r²SCAN single point with independent-particle optics (36 atoms, 90 k-points, 253 bands, k·p interpolation between the k-points, spin-polarised): 2.3 min on 16 vCPUs (Intel Xeon).", "r²SCAN single point with independent-particle optics (36 atoms, 90 k-points, 1 k-point for the optics, 42 empty bands, spin-polarised): 73 s on 16 vCPUs (Intel Xeon).", "Together these used 2.1 vCPU-hours."]}}